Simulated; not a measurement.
{"formula": "Zn3P2S8", "space_group": "P-4n2", "property": "relaxed structure and ground state", "method": {"name": "rVV10", "program": "VASP 6.6.1", "in_general": "The crystal is relaxed with density functional theory in VASP, a plane-wave PAW code, using rVV10, a nonlocal van der Waals functional, with spin. DFT starts from a learned potential's guess (PET-MAD or PET-OMat) where that lies near the starting structure, and from the starting structure too where the guess goes far. A few collinear magnetic orders are tried wherever a moment survives, and the relaxation keeps the starting symmetry unless such an order lowers it. All this is at 0 K, for perfectly ordered crystals, without zero-point energy, spin–orbit coupling or a Hubbard U. VASP gives the energies, forces and stresses, and our own optimiser moves the atoms and the cell, with the stress corrected for the finite cutoff."}, "values": {"volume_Å3_per_atom": 21.71, "density_g_per_cm3": 3.03, "formation_energy_eV_per_atom": -0.492, "band_gap_eV": 2.21, "least_direct_gap_eV": 2.21, "magnetic_order": "none"}, "structure": {"cell": {"a": 7.81, "c": 9.255}, "sites": [["Zn", "2a", 0, 0, 0], ["Zn", "4h", 0, 0.5, 0.0155], ["P", "4f", 0.2438, 0.2562, 0.25], ["S", "8i", 0.0159, 0.7482, 0.8585], ["S", "8i", 0.0305, 0.2328, 0.3761]], "relaxed_in": "rVV10", "starting_structure": "a measured one from the Crystallography Open Database", "before_relaxation": {"space_group": "P-4n2", "cell": {"a": 7.823, "c": 9.053}, "sites": [["Zn", "2a", 0, 0, 0], ["Zn", "4h", 0, 0.5, 0.0191], ["P", "4f", 0.2446, 0.2554, 0.25], ["S", "8i", 0.0216, 0.747, 0.8615], ["S", "8i", 0.0325, 0.234, 0.374]]}}, "measured": ["Measured at an unlisted temperature: a = 7.823 Å and c = 9.053 Å (Jörgens et al., Zeitschrift für anorganische und allgemeine Chemie 628, 1765, 2002; COD 1531661). The relaxed volume is 1.9% larger. In the measured cell, the relaxed fractional coordinates put every atom within 0.06 Å of its measured place."], "notes_on_the_results": {"notes": ["Relaxed Zn₃P₂S₈: space group P-4n2, 26 atoms in the primitive cell, 21.71 Å³ per atom, 3.03 g/cm³", "Neighbours: Zn1 has 4 S at 2.37 Å [ZnS₄ tetrahedron]. Zn2 has 4 S (2 at 2.33 and 2 at 2.43 Å) [ZnS₄ tetrahedron, angles 103 to 129°]. P has 4 S (2 at 2.04 and 2 at 2.13 Å). S1 has 1 P at 2.13 Å and 2 Zn at 2.37 and 2.43 Å. S2 has 1 P at 2.04 Å and 1 Zn at 2.33 Å (P–S–Zn 104°). The shortest Zn–Zn distance is 3.91 Å.", "Formation energy: −0.492 eV per atom, from hcp Zn (space group P6_3/mmc), black P (space group Cmce; measured enthalpies usually start from red P or else from white P, which lies higher) and orthorhombic S₈ (space group Fddd).", "Magnetism: no moments survive from a start with parallel spins.", "Band gap (rVV10): 2.21 eV, direct, at Γ."]}, "run_times": {"this_calculation": ["The learned potential PET-MAD, first guess at the structure, which DFT may not use (26 atoms): 10 s on 4 vCPUs (AMD EPYC).", "VASP, rVV10 single point, 2 runs (26 atoms): 53 s (8 k-points, spin-polarised, light settings) and 97 s (36 k-points) on 32 vCPUs (AMD EPYC).", "The learned potential PET-OMat, finite-difference Hessian to precondition DFT's relaxation (26 atoms): 11 s on 4 vCPUs (AMD EPYC).", "VASP, rVV10 relaxation (26 atoms, 8 k-points, 4 steps): 3.0 min on 32 vCPUs (AMD EPYC).", "VASP, rVV10 single point with band energies (26 atoms, 3×3×3 k-mesh, bands at 32 k-points): 2.5 min on 32 vCPUs (Intel Xeon).", "Together these used 4.3 vCPU-hours."]}}